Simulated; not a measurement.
{"formula": "CuPtTe4", "space_group": "P2/m", "property": "relaxed structure and formation energy", "method": {"name": "r²SCAN+rVV10", "program": "dft"}, "notes": ["A learned potential took the relaxation's first steps, and DFT finished it. No distortion of lower symmetry was looked for, except any that an order of spins or orbitals brings, so the crystal may be unstable against one.", "The values with spin–orbit coupling rest on a further run, with no atom moved. All the others leave it out.", "The hull is built from a list of measured and predicted phases of these elements, in the same method. Most of those were relaxed by a learned potential and then loosely by DFT, which in a few left the potential's cell as it was.", "In our tests the cohesive energies of 22 transition metals missed by 0.4 eV per atom on average, and a compound carries its elements' errors in proportion.", "The states at the Fermi level are averaged over about 0.1 eV.", "A label such as Te1 counts that element's sites, in the structure's order.", "The formation energy is relative to fcc Cu, fcc Pt and trigonal Te.", "Our list of phases has no other structure of this formula, so none was compared."], "structure": {"cell": {"a": 6.419, "b": 4.026, "c": 6.884, "beta": 119.07}, "sites": [["Cu", "1a", 0, 0, 0], ["Pt", "1h", 0.5, 0.5, 0.5], ["Te", "2m", 0.4616, 0, 0.2275], ["Te", "2n", 0.0248, 0.5, 0.2828]], "relaxed_in": "r²SCAN+rVV10", "before_relaxation": {"source": "a calculated one from the Alexandria database", "space_group": "P2/m", "cell": {"a": 6.734, "b": 4.125, "c": 6.774, "beta": 118.89}, "sites": [["Cu", "1a", 0, 0, 0], ["Pt", "1h", 0.5, 0.5, 0.5], ["Te", "2m", 0.4445, 0, 0.217], ["Te", "2n", 0.0433, 0.5, 0.2915]]}}, "values": {"formation_energy_eV_per_atom": -0.161, "energy_above_hull_meV_per_atom": 76, "cohesive_energy_eV_per_atom": 3.54, "band_gap_eV": 0.0, "states_at_fermi_level_per_eV_per_atom": 0.53, "unenhanced_sommerfeld_coefficient_mJ_per_K2_per_mol_of_atoms": 1.24, "density_g_per_cm3": 8.21, "volume_Å3_per_atom": 25.92, "magnetic_order": "none", "formation_energy_with_spin_orbit_eV_per_atom": -0.152, "band_gap_with_spin_orbit_eV": 0.0, "states_at_fermi_level_with_spin_orbit_per_eV_per_atom": 0.58, "dimensions_of_bonding": 3, "is_polar": false, "nearest_neighbours_Å": {"Cu–Te": 2.59, "Pt–Te": 2.67}, "neighbours": {"Cu": "6 Te (2 at 2.59 and 4 at 2.75 Å) [CuTe₆ octahedron, angles 85 to 95°]", "Pt": "6 Te (2 at 2.67 and 4 at 2.68 Å) [PtTe₆ octahedron, angles 83 to 97°]", "Te1": "1 Cu at 2.59 Å and 2 Pt at 2.68 Å", "Te2": "1 Pt at 2.67 Å, 2 Cu at 2.75 Å and 1 Te at 3.16 Å"}, "shortest_distances_of_other_pairs_Å": {"Cu–Pt": 3.93}, "lowest_mixture_of_other_formulas": [{"formula": "PtTe2", "space_group": "P-3m1", "share_of_atoms": 0.5, "formation_energy_eV_per_atom": -0.427, "structure_is_from": "the Materials Project"}, {"formula": "CuTe", "space_group": "Pmmn", "share_of_atoms": 0.333, "formation_energy_eV_per_atom": -0.069, "structure_is_from": "the Materials Project"}, {"formula": "Te", "share_of_atoms": 0.167}], "energy_above_that_mixture_meV_per_atom": 76}, "notes_on_the_results": {"notes": ["Through its 6 Te, Cu shares edges with 2 Cu and 4 Pt. Through its 6 Te, Pt shares edges with 4 Cu and 2 Pt.", "No lower state came from starting with parallel or opposed spins."], "on_the_method": {"known_error": "On compounds with a large volume per atom in our tests, it missed measured formation enthalpies by 0.06 eV per atom and volumes by 1.7% on average. Its competing phases and elements may have used any of our builds. Put on one zero, their energies agreed within 0.13 meV per atom in nine of ten, but about one magnetic run in fifty ended in another state."}}, "run_times": {"relaxation_and_ground_state": ["The learned potential PET-MAD, first guess at the structure, which DFT may not use (6 atoms): 18 s on 4 vCPUs (Intel Xeon).", "r²SCAN+rVV10 single point, 5 runs (6 atoms): from 9 s (210 k-points, light settings) to 12 s (252 k-points, light settings) on 4 vCPUs (Intel Xeon), summing to 54 s.", "r²SCAN+rVV10 single point, 8 runs: from 5 s (6 atoms, 210 k-points, spin-polarised, light settings) to 20 s (12 atoms, 126 k-points, spin-polarised, light settings) on 16 vCPUs, summing to 77 s.", "r²SCAN+rVV10 relaxation (6 atoms, 240 k-points, 9 steps): 11 s on 16 vCPUs (Intel Xeon).", "r²SCAN+rVV10 single point with band energies (6 atoms, 288 k-points, bands at 396 k-points): 8 s on 16 vCPUs (AMD EPYC).", "r²SCAN+rVV10 single point with density of states (6 atoms, 147 k-points, 1,176-point k-mesh for the density of states): 9 s on 16 vCPUs (AMD EPYC).", "r²SCAN+rVV10+SOC single point with density of states (6 atoms, 147 k-points, 1,176-point k-mesh for the density of states): 26 s on 16 vCPUs (Intel Xeon).", "Together these used 40 vCPU-minutes."]}}